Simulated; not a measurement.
{"what": "Modifying a surface, as before an etch: added H, on bare NiAl(110)", "coverage": "1 H atom in the cell, which is 1.1 per nm², or 1/8 for each (1×1) cell of the unreconstructed face", "series": "The coverage changes, through 1, 4, 8, 12, 16 and 24 in the cell.", "method": "Plane-wave PAW DFT in our DFT code, with a smooth cutoff centred on 570 eV, a Γ-centred 3×3 mesh, a dipole correction, and Gaussian smearing of 0.2 eV, extrapolated to zero. Slabs and gases were relaxed in r²SCAN+rVV10. RPBE and rev-vdW-DF2 are single points on the r²SCAN+rVV10 structures and lattice, and of those only rev-vdW-DF2 has dispersion. The cell keeps the untreated lattice, so a modified layer can be strained. Energies have no zero-point, thermal or spin–orbit terms, and none is a barrier. Each slab's energy had a search for lower electronic states, spin-polarised ones included. Each gas is the lowest of a few shapes, in each functional's own lowest spin, which needn't be the measured ground state.", "starting_surface": "Al₃₂Ni₃₂, over 92.4 Å². The slab was cut from the bulk crystal, with 4 atomic layers. The lowest 2 are held at the bulk's places.", "search": "Basin hopping with short anneals, on the learned potentials PET-MAD-XS and PET-MAD-S (1.6), which have no spin, tried 6,456 structures, with the added atoms on the surface, in its bonds and beneath it. The lowest structures with other added elements were also tried here, first on a learned potential. The surface's own atoms could move, but none was added or lost. A structure didn't count if a molecule had come off (but for a hydride that hydrogen bonds hold), if two like added atoms had bonded, if one lay among the held atoms, or if it stood over 6 Å above the starting top. DFT calculated 3 of them and relaxed 2, with PET-MAD-S choosing the optimiser's steps. DFT ranked them without spin, apart from the few that had a search for lower states. The lowest in this cell needn't be the real surface's form, nor one that it can reach.", "known_errors": "This kind's check against measurements passed for structures, and missed for energies and levels. In r²SCAN+rVV10, 25 bond lengths of adatoms on metals, Si and Ge were off by a mean 1.3% (0.03 Å), and the commonest site was right in all 30 layers, though for I on Ni(100) the lowest structure was a rebuilt one, and not the measured overlayer. It overbound H, O, Cl and I on metals by a mean 12% of the bond to the free atom (0.41 eV in 14 cases, against a mark of 8%), and by 28% in the four with a halogen. On those 14, rev-vdW-DF2 erred by 12% and RPBE by 5%. They take the lowest calculated coverage, which can be below the measured one. In r²SCAN+rVV10, eight changes of a work function, ionisation energy or electron affinity were off by a mean 38% (0.51 eV, against a mark of 25%), and 11 of 12 measured signs were right. The largest error was 87% (2.6 eV), for O on diamond, where the search found a rebuilt layer that the real surface needn't have. Against nine measured enthalpies of reactions among main-group gases, the bare electronic energies were off by a mean 2% (0.16 eV) in r²SCAN+rVV10, 8% in RPBE, 5% in rev-vdW-DF2 and 2% in HSE06. Against four of tungsten's fluorides, which also lack spin–orbit coupling, r²SCAN+rVV10 overbound by a mean 7% (0.9 eV). Removal energies haven't been checked against measurements, and aren't etch rates. They can jump by several eV between coverages, with how well the hole heals. Of about 1,600 whose remaining atoms another calculation also reached, a fifth were over 10% lower with the rest in its lowest known form. RPBE's removal energies can be far below the others'. In one test each on Si, TiN and HfO₂, relaxing the slabs in RPBE at its own volume raised them by 1, 5 and 19% (up to 0.65 eV), which closed under a fifth of that difference. A second search, twice as hard and from another seed, ended over 0.05 eV a cell above or below the first in 3 of 78 plain overlayers, and in 33 of 76 rebuilt layers. Those 33 differed by a median 3% of the mean reaction energy (0.04 eV), and four by over 10%. On the same structures and one k-point, VASP differed from our DFT code by a mean 0.7% in both 173 reaction energies (0.01 eV) and 100 removal energies (0.03 eV).", "lowest_structure_in_r²SCAN+rVV10": "The added atoms lie on the surface, and break none of its back bonds.", "reaction_energies_eV (negative is downhill)": [{"reaction": "1/2 H₂(g) → H(surface)", "mean_from_the_starting_surface": {"r²SCAN+rVV10": -0.44, "RPBE": -0.17, "rev-vdW-DF2": -0.29}, "methods_on_its_sign": "they agree"}, {"reaction": "H(g) → H(surface)", "mean_from_the_starting_surface": {"r²SCAN+rVV10": -2.77, "RPBE": -2.45, "rev-vdW-DF2": -2.72}, "methods_on_its_sign": "they agree"}], "taking_off_an_atom": {"about": "The energy to take one atom of the surface into the gas, alone or with ligands from within 5 Å. PET-MAD-S ranked up to 12 unlike atoms that have enough within that reach, mostly with only their own and the nearest others, and DFT relaxed what the easiest of those left behind. That had no further search, so each value is an upper bound on its reaction's energy in this cell. A lone atom was taken from a modified site. Bonds and moves are net changes, since a like atom can drop into the hole. Only these products were tried.", "from_this_surface": [{"leaves_as": "Ni(g)", "its_unpaired_electrons_in_r²SCAN+rVV10": 2, "energy_eV": {"r²SCAN+rVV10": 5.79, "RPBE": 5.1, "rev-vdW-DF2": 5.81}, "methods_on_the_sign": "they agree", "bonds_cut": {"Al–Ni": 6, "Ni–H": 1}, "atoms_tried": 1, "largest_move_of_the_rest_Å": 0.33}], "from_the_starting_surface": [{"leaves_as": "Ni(g)", "its_unpaired_electrons_in_r²SCAN+rVV10": 2, "energy_eV": {"r²SCAN+rVV10": 5.87, "RPBE": 5.21, "rev-vdW-DF2": 5.91}, "methods_on_the_sign": "they agree", "bonds_cut": {"Al–Ni": 6}, "atoms_tried": 1, "largest_move_of_the_rest_Å": 0.11}]}, "the_modified_layer": {"about": "All in r²SCAN+rVV10, as means over each group. For the surface's own atoms, two numbers are the values before and after the modification. Bonds are judged by distance. A back bond joins two of the starting surface's atoms, other than H and terminal groups, and counts as broken once it's 25% longer or another atom has gone into it. ICOHP (more negative for a stronger covalent bond, and not a bond energy) and the bond order ICOBI come from our DFT code's own, still provisional projection, and compare only between bonds of the same elements. Bader's charges are left out where their basins are in doubt. Löwdin's depend on the projection, and show only trends.", "added_atoms": [{"atoms": "1 H, bonded to 1 Al and 2 Ni", "height_over_those_Å": 0.91, "Bader_charge_e": -0.44, "Löwdin_charge_e": -0.14, "H–Ni": {"length_Å": 1.673, "ICOHP_eV": -1.35, "ICOBI": 0.17}, "H–Al": {"length_Å": 2.037, "ICOHP_eV": -2.1, "ICOBI": 0.29}}], "lowest_and_highest_added_atom_over_the_starting_top_Å": [0.79, 0.79], "mean_distance_to_the_nearest_like_added_atom_Å": {"H": 9.9}, "the_surface's_atoms": [{"atoms": "1 Al, bonded to 1 H of the added atoms", "rise_Å": -0.02, "Bader_charge_e": [1.51, 1.69], "change_of_Löwdin_charge_e": 0.06, "back_bonds_an_atom": {"before": 6.0, "kept": 6.0}, "kept_back_bonds": {"to": "Ni", "length_Å": [2.508, 2.488], "ICOHP_eV": [-1.42, -1.33], "ICOBI": [0.242, 0.224]}}, {"atoms": "2 Ni, bonded to 1 H of the added atoms", "rise_Å": 0.04, "Bader_charge_e": [-1.81, -1.49], "change_of_Löwdin_charge_e": 0.02, "back_bonds_an_atom": {"before": 6.0, "kept": 6.0}, "kept_back_bonds": {"to": "Al", "length_Å": [2.448, 2.475], "ICOHP_eV": [-1.56, -1.42], "ICOBI": [0.263, 0.235]}}], "broken_back_bonds_in_the_cell": 0}, "levels_eV": {"work_function_before_and_after": {"r²SCAN+rVV10": [4.87, 4.82], "RPBE": [4.62, 4.57], "rev-vdW-DF2": [4.89, 4.84]}, "its_change": {"r²SCAN+rVV10": -0.06, "RPBE": -0.05, "rev-vdW-DF2": -0.05}}, "other_structures": {"others_that_r²SCAN+rVV10_relaxed_to_within_0.01_to_0.2_eV_a_cell": 0}, "structure": {"about": "Relaxed in r²SCAN+rVV10, in Cartesian Å, and without its 32 deepest atoms.", "cell": [[11.43, 0.0, 0.0], [-5.715, 8.082, 0.0], [0.0, 0.0, 26.0]], "added": ["H 4.29 3.82 8.93"], "others": ["Al 1.44 6.06 8.13", "Al -1.43 6.05 8.13", "Al 7.14 6.06 8.13", "Al -1.43 2.03 8.13", "Al 1.43 2.02 8.13", "Al 7.14 2.02 8.13", "Al 4.29 1.95 8.11", "Al 4.29 6.13 8.11", "Ni 5.64 4.04 7.98", "Ni 2.93 4.04 7.98", "Ni 0.01 4.04 7.95", "Ni 8.56 4.04 7.95", "Ni 8.57 0.01 7.94", "Ni 0.01 0.01 7.94", "Ni -2.86 8.07 7.94", "Ni 0.01 8.07 7.94", "Al 7.14 4.04 6.05", "Al 1.44 4.04 6.05", "Al -1.43 4.04 6.05", "Al 10.00 0.01 6.03", "Al 1.43 8.08 6.03", "Al -4.29 8.08 6.03", "Al -1.43 8.07 6.03", "Ni 2.86 6.05 6.02", "Ni 5.71 6.05 6.02", "Ni 2.87 2.02 6.02", "Ni 5.71 2.02 6.02", "Ni 0.01 6.06 6.02", "Ni -2.86 6.06 6.02", "Ni 8.57 2.02 6.01", "Ni 0.00 2.02 6.01", "Al 4.29 4.04 6.00"]}, "run_times": ["r²SCAN+rVV10 relaxation of the starting surface in our DFT code, with other functionals' single points (64 atoms): 1,199 s on 16 vCPUs (AMD EPYC).", "r²SCAN+rVV10 relaxations of a gas in our DFT code, with other functionals' single points, 3 runs (1 to 2 atoms): 29 to 468 s each on 8 vCPUs (AMD EPYC).", "relaxations with the treatment undone, on the learned potential PET-MAD-S (1.6): 16 s on 32 vCPUs (Intel Xeon).", "r²SCAN+rVV10 relaxations of the surfaces that products leave behind, in our DFT code, with other functionals' single points, 2 runs (63 to 64 atoms): 386 to 813 s each on 32 vCPUs (AMD EPYC, Intel Xeon).", "basin hopping on the learned potentials PET-MAD-XS and PET-MAD-S (1.6), 2 runs (65 atoms): 408 to 479 s each on 16 vCPUs (AMD EPYC).", "r²SCAN+rVV10 relaxations of a coverage's candidates in our DFT code, with other functionals' single points (65 atoms): 776 s on 32 vCPUs (AMD EPYC).", "relaxations with a learned potential, and not DFT (65 atoms): 1 s on one shared H100."]}